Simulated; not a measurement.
{"formula": "Sr3CaTe4", "space_group": "Cmmm", "property": "band gap", "method": {"name": "HSE06, without phonons or spin–orbit coupling, but for the values that name the coupling", "program": "dft", "known_error": "In our tests on 150 semiconductors to which it gave 1 to 4 eV, HSE06 missed the measured gap by 0.3 eV on average, and was up to about 1 eV too narrow in ionic ones."}, "notes": ["The change that spin–orbit coupling makes to the gap is from HSE06 made self-consistent with it.", "In our tests on 16 gaps under 4 eV, HSE06 with the coupling was 0.2 eV narrower than measured on average, and it can be 1 eV narrower in an ionic crystal.", "Coordinates of k are in the reciprocal axes of the conventional cell."], "structure": {"cell": {"a": 9.32, "b": 13.178, "c": 4.659}, "sites": [["Sr", "2a", 0, 0, 0], ["Sr", "4f", 0.25, 0.25, 0.5], ["Ca", "2b", 0.5, 0, 0], ["Te", "4h", 0.2584, 0, 0.5], ["Te", "4i", 0, 0.2543, 0]], "relaxed_in": "r²SCAN+rVV10", "starting_structure": "a calculated one from the Alexandria database"}, "values": {"band_gap_eV": 2.39, "gap_type": "direct", "valence_top_at": "Γ", "conduction_bottom_at": "Γ", "least_direct_gap_eV": 2.39, "band_gap_with_spin_orbit_eV": 2.09, "least_direct_gap_with_spin_orbit_eV": 2.09}, "ground_state": {"method": "r²SCAN+rVV10", "program": "dft", "energy_above_hull_meV_per_atom": 8, "band_gap_eV": 2.02, "band_gap_with_spin_orbit_eV": 1.75, "magnetic_order": "none"}, "notes_on_the_results": {"notes": ["The conduction bands are as low at the zone-boundary point k = (0, 1, 0.5), to within 0.01 eV."]}, "run_times": {"this_property": ["HSE06 single point with band energies, 2 runs (8 atoms): 11 s (12 k-points, bands at 1 k-point) and 16 s (45 k-points, bands at 2 k-points) on 16 vCPUs (AMD EPYC).", "HSE06+SOC single point with band energies (8 atoms, 12 k-points, bands at 1 k-point): 47 s on 16 vCPUs (AMD EPYC).", "Together these used 20 vCPU-minutes."]}}